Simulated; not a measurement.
{"series": "Loss of Me from ZnMeZ as a radical, in the gas", "what_changes": "the ligand Z, which stays", "about": "These values are gathered from the members' own records, and the series may have further members that aren't given here. A pair of members is compared in the methods that have both. The methods disagree on it if two put it in opposite orders, each by more than any stated margin, and it's otherwise too close to tell if one is within that margin. Signs are counted likewise. A percentage is null where the mean size is within the margin. Agreement between methods doesn't show that they're right.", "quantities": [{"quantity": "the reaction's enthalpy at 298 K, in kJ/mol", "methods_and_checks": ["Single points, in Gaussian bases, on PBE0-D3(BJ) structures, with shared vibrational and spin–orbit terms. CCSD(T) is in a triple-zeta basis, with MP2's correction to quadruple zeta. A member may never have been made. The check that follows covers only the members that are marked as within it. On 36 measured main-group bond enthalpies (nearly all to H, halogens or alkyls, and none of them to Ga or In), ωB97M-V is off by a mean of 10 kJ/mol (3.1%), and passes the marks that were set beforehand."], "members": [{"member": "ZnCpMe (Z = Cp)", "note": "Bonds like this one missed the check: ωB97M-V puts the first bonds of ZnEt2, CdMe2 and HgMe2 15 to 26% over their measured values, and CCSD(T) is high too.", "ωB97M-V": 304.9, "PBE0-D3(BJ)": 292.8, "r²SCAN-D4": 281.9, "ωB97M(2)": 305.5, "CCSD(T)": 309.4}, {"member": "ZnHMe (Z = H)", "note": "Bonds like this one missed the check: ωB97M-V puts the first bonds of ZnEt2, CdMe2 and HgMe2 15 to 26% over their measured values, and CCSD(T) is high too.", "ωB97M-V": 311.9, "PBE0-D3(BJ)": 298.5, "r²SCAN-D4": 288.8, "ωB97M(2)": 315.7, "CCSD(T)": 322.1}, {"member": "ZnMe2 (Z = Me)", "note": "Bonds like this one missed the check: ωB97M-V puts the first bonds of ZnEt2, CdMe2 and HgMe2 15 to 26% over their measured values, and CCSD(T) is high too.", "ωB97M-V": 311.4, "PBE0-D3(BJ)": 298.2, "r²SCAN-D4": 288.7, "ωB97M(2)": 316.0, "CCSD(T)": 319.9}, {"member": "ZnMeEt (Z = Et)", "note": "Bonds like this one missed the check: ωB97M-V puts the first bonds of ZnEt2, CdMe2 and HgMe2 15 to 26% over their measured values, and CCSD(T) is high too.", "ωB97M-V": 305.1, "PBE0-D3(BJ)": 291.1, "r²SCAN-D4": 280.9, "ωB97M(2)": 310.3, "CCSD(T)": 313.8}, {"member": "ZnMe(CF3) (Z = CF3, trifluoromethyl)", "note": "Bonds like this one missed the check: ωB97M-V puts the first bonds of ZnEt2, CdMe2 and HgMe2 15 to 26% over their measured values, and CCSD(T) is high too.", "ωB97M-V": 313.5, "PBE0-D3(BJ)": 298.7, "r²SCAN-D4": 288.7, "ωB97M(2)": 319.1, "CCSD(T)": 323.5}, {"member": "ZnMe(SiH3) (Z = SiH3, silyl)", "note": "Bonds like this one missed the check: ωB97M-V puts the first bonds of ZnEt2, CdMe2 and HgMe2 15 to 26% over their measured values, and CCSD(T) is high too.", "ωB97M-V": 299.0, "PBE0-D3(BJ)": 285.4, "r²SCAN-D4": 277.6, "ωB97M(2)": 304.0, "CCSD(T)": 309.8}, {"member": "ZnMeF (Z = F)", "note": "Bonds like this one missed the check: ωB97M-V puts the first bonds of ZnEt2, CdMe2 and HgMe2 15 to 26% over their measured values, and CCSD(T) is high too.", "ωB97M-V": 322.0, "PBE0-D3(BJ)": 309.7, "r²SCAN-D4": 301.4, "ωB97M(2)": 323.9, "CCSD(T)": 330.9}, {"member": "ZnMeCl (Z = Cl)", "note": "Bonds like this one missed the check: ωB97M-V puts the first bonds of ZnEt2, CdMe2 and HgMe2 15 to 26% over their measured values, and CCSD(T) is high too.", "ωB97M-V": 317.0, "PBE0-D3(BJ)": 304.1, "r²SCAN-D4": 295.5, "ωB97M(2)": 319.8, "CCSD(T)": 327.0}, {"member": "ZnMeBr (Z = Br)", "note": "Bonds like this one missed the check: ωB97M-V puts the first bonds of ZnEt2, CdMe2 and HgMe2 15 to 26% over their measured values, and CCSD(T) is high too.", "ωB97M-V": 311.1, "PBE0-D3(BJ)": 298.0, "r²SCAN-D4": 289.7, "ωB97M(2)": 315.4, "CCSD(T)": 322.5}, {"member": "ZnMeI (Z = I)", "note": "Bonds like this one missed the check: ωB97M-V puts the first bonds of ZnEt2, CdMe2 and HgMe2 15 to 26% over their measured values, and CCSD(T) is high too.", "ωB97M-V": 302.8, "PBE0-D3(BJ)": 289.7, "r²SCAN-D4": 281.4, "ωB97M(2)": 307.8, "CCSD(T)": 313.5}, {"member": "ZnMe(NMe2) (Z = NMe2, dimethylamido)", "note": "Bonds like this one missed the check: ωB97M-V puts the first bonds of ZnEt2, CdMe2 and HgMe2 15 to 26% over their measured values, and CCSD(T) is high too.", "ωB97M-V": 320.5, "PBE0-D3(BJ)": 305.3, "r²SCAN-D4": 292.0, "ωB97M(2)": 323.6, "CCSD(T)": 327.0}, {"member": "ZnMe(NEtMe) (Z = NEtMe, ethylmethylamido)", "note": "Bonds like this one missed the check: ωB97M-V puts the first bonds of ZnEt2, CdMe2 and HgMe2 15 to 26% over their measured values, and CCSD(T) is high too.", "ωB97M-V": 322.5, "PBE0-D3(BJ)": 307.8, "r²SCAN-D4": 295.0, "ωB97M(2)": 325.0, "CCSD(T)": 328.1}, {"member": "ZnMe(NEt2) (Z = NEt2, diethylamido)", "note": "Bonds like this one missed the check: ωB97M-V puts the first bonds of ZnEt2, CdMe2 and HgMe2 15 to 26% over their measured values, and CCSD(T) is high too.", "ωB97M-V": 324.4, "PBE0-D3(BJ)": 310.1, "r²SCAN-D4": 297.6, "ωB97M(2)": 326.4, "CCSD(T)": 329.1}, {"member": "ZnMe(OH) (Z = OH, hydroxo)", "note": "Bonds like this one missed the check: ωB97M-V puts the first bonds of ZnEt2, CdMe2 and HgMe2 15 to 26% over their measured values, and CCSD(T) is high too.", "ωB97M-V": 319.9, "PBE0-D3(BJ)": 307.0, "r²SCAN-D4": 297.4, "ωB97M(2)": 321.9, "CCSD(T)": 328.5}, {"member": "ZnMe(OMe) (Z = OMe, methoxo)", "note": "Bonds like this one missed the check: ωB97M-V puts the first bonds of ZnEt2, CdMe2 and HgMe2 15 to 26% over their measured values, and CCSD(T) is high too.", "ωB97M-V": 318.1, "PBE0-D3(BJ)": 304.3, "r²SCAN-D4": 293.2, "ωB97M(2)": 320.3, "CCSD(T)": 325.5}, {"member": "ZnMe(OEt) (Z = OEt, ethoxo)", "note": "Bonds like this one missed the check: ωB97M-V puts the first bonds of ZnEt2, CdMe2 and HgMe2 15 to 26% over their measured values, and CCSD(T) is high too.", "ωB97M-V": 319.2, "PBE0-D3(BJ)": 305.4, "r²SCAN-D4": 294.6, "ωB97M(2)": 321.1, "CCSD(T)": 325.5}, {"member": "ZnMe(OiPr) (Z = OiPr, isopropoxo)", "note": "Bonds like this one missed the check: ωB97M-V puts the first bonds of ZnEt2, CdMe2 and HgMe2 15 to 26% over their measured values, and CCSD(T) is high too.", "ωB97M-V": 318.8, "PBE0-D3(BJ)": 305.1, "r²SCAN-D4": 293.6, "ωB97M(2)": 320.7, "CCSD(T)": 324.3}, {"member": "ZnMe(OtBu) (Z = OtBu, tert-butoxo)", "note": "Bonds like this one missed the check: ωB97M-V puts the first bonds of ZnEt2, CdMe2 and HgMe2 15 to 26% over their measured values, and CCSD(T) is high too.", "ωB97M-V": 319.4, "PBE0-D3(BJ)": 305.7, "r²SCAN-D4": 294.0, "ωB97M(2)": 320.9, "CCSD(T)": 323.8}, {"member": "ZnMe(OSiH3) (Z = OSiH3, siloxo)", "note": "Bonds like this one missed the check: ωB97M-V puts the first bonds of ZnEt2, CdMe2 and HgMe2 15 to 26% over their measured values, and CCSD(T) is high too.", "ωB97M-V": 323.9, "PBE0-D3(BJ)": 311.3, "r²SCAN-D4": 301.6, "ωB97M(2)": 324.8, "CCSD(T)": 330.2}, {"member": "ZnMe(acac) (Z = acac, acetylacetonato)", "note": "Bonds like this one missed the check: ωB97M-V puts the first bonds of ZnEt2, CdMe2 and HgMe2 15 to 26% over their measured values, and CCSD(T) is high too.", "ωB97M-V": 314.8, "PBE0-D3(BJ)": 301.6, "r²SCAN-D4": 289.9, "ωB97M(2)": 313.3, "CCSD(T)": 316.9}, {"member": "ZnMe(Me-amd) (Z = Me-amd, N,N'-dimethylacetamidinato)", "note": "Bonds like this one missed the check: ωB97M-V puts the first bonds of ZnEt2, CdMe2 and HgMe2 15 to 26% over their measured values, and CCSD(T) is high too.", "ωB97M-V": 311.8, "PBE0-D3(BJ)": 298.8, "r²SCAN-D4": 286.2, "ωB97M(2)": 312.4, "CCSD(T)": 316.9}], "agreement": {"margin": 4.0, "all methods": {"on_each_member's_sign": {"agree": 21, "disagree": 0}, "on_each_pair's_order": {"agree": 107, "disagree": 0, "too_close_to_tell": 103}}, "PBE0-D3(BJ) against ωB97M-V": {"on_each_member's_sign": {"agree": 21, "disagree": 0}, "on_each_pair's_order": {"agree": 141, "disagree": 0, "too_close_to_tell": 69}, "mean_difference": -13.5, "mean_absolute_difference_as_percent_of_the_mean_size": 4.3, "mean_absolute_difference_in_changes_between_members_as_percent_of_their_mean_size": 11.1}, "r²SCAN-D4 against ωB97M-V": {"on_each_member's_sign": {"agree": 21, "disagree": 0}, "on_each_pair's_order": {"agree": 131, "disagree": 0, "too_close_to_tell": 79}, "mean_difference": -23.9, "mean_absolute_difference_as_percent_of_the_mean_size": 7.6, "mean_absolute_difference_in_changes_between_members_as_percent_of_their_mean_size": 30.6}, "ωB97M(2) against ωB97M-V": {"on_each_member's_sign": {"agree": 21, "disagree": 0}, "on_each_pair's_order": {"agree": 135, "disagree": 0, "too_close_to_tell": 75}, "mean_difference": 2.66, "mean_absolute_difference_as_percent_of_the_mean_size": 0.9, "mean_absolute_difference_in_changes_between_members_as_percent_of_their_mean_size": 25.4}, "CCSD(T) against ωB97M-V": {"on_each_member's_sign": {"agree": 21, "disagree": 0}, "on_each_pair's_order": {"agree": 118, "disagree": 0, "too_close_to_tell": 92}, "mean_difference": 7.44, "mean_absolute_difference_as_percent_of_the_mean_size": 2.4, "mean_absolute_difference_in_changes_between_members_as_percent_of_their_mean_size": 36.6}}}, {"quantity": "the length of the bond that breaks, in Å", "methods_and_checks": ["Relaxed in PBE0-D3(BJ), in the DFT code. On 33 measured gas-phase bond lengths, PBE0-D3(BJ) is off by a mean of 0.009 Å (0.5%), and passes the marks that were set beforehand."], "members": [{"member": "ZnCpMe (Z = Cp)", "PBE0-D3(BJ)": 1.927}, {"member": "ZnHMe (Z = H)", "PBE0-D3(BJ)": 1.926}, {"member": "ZnMe2 (Z = Me)", "PBE0-D3(BJ)": 1.926}, {"member": "ZnMeEt (Z = Et)", "PBE0-D3(BJ)": 1.928}, {"member": "ZnMe(CF3) (Z = CF3, trifluoromethyl)", "PBE0-D3(BJ)": 1.913}, {"member": "ZnMe(SiH3) (Z = SiH3, silyl)", "PBE0-D3(BJ)": 1.936}, {"member": "ZnMeF (Z = F)", "PBE0-D3(BJ)": 1.899}, {"member": "ZnMeCl (Z = Cl)", "PBE0-D3(BJ)": 1.91}, {"member": "ZnMeBr (Z = Br)", "PBE0-D3(BJ)": 1.914}, {"member": "ZnMeI (Z = I)", "PBE0-D3(BJ)": 1.92}, {"member": "ZnMe(NMe2) (Z = NMe2, dimethylamido)", "PBE0-D3(BJ)": 1.91}, {"member": "ZnMe(NEtMe) (Z = NEtMe, ethylmethylamido)", "PBE0-D3(BJ)": 1.911}, {"member": "ZnMe(NEt2) (Z = NEt2, diethylamido)", "PBE0-D3(BJ)": 1.912}, {"member": "ZnMe(OH) (Z = OH, hydroxo)", "PBE0-D3(BJ)": 1.905}, {"member": "ZnMe(OMe) (Z = OMe, methoxo)", "PBE0-D3(BJ)": 1.904}, {"member": "ZnMe(OEt) (Z = OEt, ethoxo)", "PBE0-D3(BJ)": 1.904}, {"member": "ZnMe(OiPr) (Z = OiPr, isopropoxo)", "PBE0-D3(BJ)": 1.905}, {"member": "ZnMe(OtBu) (Z = OtBu, tert-butoxo)", "PBE0-D3(BJ)": 1.905}, {"member": "ZnMe(OSiH3) (Z = OSiH3, siloxo)", "PBE0-D3(BJ)": 1.9}, {"member": "ZnMe(acac) (Z = acac, acetylacetonato)", "PBE0-D3(BJ)": 1.929}, {"member": "ZnMe(Me-amd) (Z = Me-amd, N,N'-dimethylacetamidinato)", "PBE0-D3(BJ)": 1.934}]}]}